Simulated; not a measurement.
{"reaction": "Rh(C5Me5)(cod) + H2 → RhH(cod) + C5Me5H", "what": "Exchange of C5Me5 in (1,5-cyclooctadiene)(pentamethylcyclopentadienyl)rhodium with H2, in the gas", "ligands": {"C5Me5": "pentamethylcyclopentadienyl", "cod": "1,5-cyclooctadiene"}, "about": "Each species is calculated as one uncharged molecule in vacuum, in its lowest form found, whatever its form in a real solid, liquid or vapour. Molecules are chosen to fill series, and some have never been made.", "series": ["Exchange of X in Rh(cod)X with H2, in the gas"], "method": {"program": "The DFT code, in Gaussian basis sets, with all electrons and scalar relativity (X2C).", "structures": "Shapes, conformers and spins were searched with the learned potential OrbMol-v2. The lowest few of each spin were then relaxed in PBE0-D3(BJ), which also gave the harmonic vibrations. That used x2c-TZVPPall on C and H, and the energies' basis on other atoms.", "energies": "Single points on those structures, each with a search for lower electronic states, in x2c-TZVPPall (quadruple zeta from K on) with added diffuse functions, and with no counterpoise correction. Open shells are unrestricted, and so is a singlet where that lowers it. Each species has the spin that is lowest in ωB97M-V, which is the main method. ωB97M(2) is a double hybrid. Its second-order term can fail badly for a partly filled d shell, above all in the first row.", "thermal_terms": "An ideal gas at 1 bar, of rigid rotors with PBE0-D3(BJ)'s unscaled harmonic vibrations. The entropy of modes under about 100 cm⁻¹ is damped by Grimme's formula. Only one conformer counts, so entropies and free energies of floppy molecules are rough. All the methods share these terms, and the spin–orbit shift.", "charges_and_bond_orders": "Intrinsic charges and spin populations come from the DFT code's own form of intrinsic atomic orbitals, and bond orders are Wiberg–Mayer indices in similar orbitals.", "spin_orbit_coupling": "Its shift is that of self-consistent two-component PBE0, in a triple-zeta basis with spin–orbit core potentials on heavy atoms. A light degenerate radical has its first-order lowering instead, and a free F, Cl or Br atom has its hydride's shift plus that lowering (an atom's from the DFT code's built-in PBE atom)."}, "check_against_measurements": "This reaction counts as unchecked, as the check had too few cases like it. On 30 measured exchange enthalpies (nearly all the mean, per ligand, of replacing all of a centre's halides, methyls or hydrides with HF or water), ωB97M-V is off by a mean of 5 kJ/mol (11%), and passes the marks that were set beforehand.", "check_of_the_search": "Of 139 random reactions that were searched again, with 2.5 times the effort and other random starts, 0 of 263 species and 2 of 32 saddles came out over 4 kJ/mol lower. The largest fall in a barrier was 41 kJ/mol (13%). The reaction enthalpies moved by a mean of 0.1 kJ/mol (0.04%). That leaves out 1 whose repeat hadn't ended.", "doubts": ["Some of these results are doubtful; see the notes after them."], "products_less_reactants": {"enthalpy_at_298_K_kJ_per_mol": {"ωB97M-V": 218.3, "PBE0-D3(BJ)": 213.8, "r²SCAN-D4": 215.9, "ωB97M(2)": 257.3}, "agreement": "The 4 values agree on its sign. They span 44 kJ/mol, or 20% of ωB97M-V's.", "its_parts_kJ_per_mol": {"ωB97M-V electronic energy": 208.0, "spin–orbit shift": -0.1, "PBE0-D3(BJ) zero-point energy": 17.6, "heating to 298 K": -7.2}, "PBE0-D3(BJ)_entropy_at_298_K_J_per_mol_K": 82, "ωB97M-V_Gibbs_energy_at_1_bar_kJ_per_mol": {"298 K": 194, "500 K": 177, "700 K": 161}, "D3(BJ)_dispersion's_part_of_PBE0's_value_kJ_per_mol": 34.6}, "barrier": {"path": "One step, in the reactant's spin, in which one molecule of the co-reactant binds to the centre, and passes a hydrogen to the leaving ligand's donor atom. No other mechanism was searched, and one may be faster. Oxidative addition followed by reductive elimination, a common path on a centre with d electrons to spare, wasn't searched.", "search": "It's the lowest found in 24 tries with the learned potential OrbMol-v2, refined in PBE0-D3(BJ). It was followed downhill to both sides in PBE0-D3(BJ) too.", "check_against_measurements": "This kind of step is unchecked, as the check had no such case. A check on 9 measured activation energies (of β-hydride elimination from alkyls of B, Al and Ga, and of the decay of SiH4, Si2H6 and GeH4) missed its marks, as only 5 gave a saddle in PBE0. With ωB97M-V added for such saddles, 9 of the same cases give one, and ωB97M-V is off by a mean of 10 kJ/mol (6.3%), and most on Si2H6, whose saddle lies under its products. Its changes between like molecules are 83% off, and too few are clear for a verdict.", "notes": ["In enthalpy the saddle lies below the separate products, so parting those takes more than this barrier."], "from_the_separate_reactants_to_the_saddle_without_tunnelling": {"enthalpy_at_298_K_kJ_per_mol": {"ωB97M-V": 184.2, "PBE0-D3(BJ)": 162.2, "r²SCAN-D4": 152.7, "ωB97M(2)": 193.8}, "agreement": "The 4 values agree on its sign. They span 41 kJ/mol, or 22% of ωB97M-V's.", "its_parts_kJ_per_mol": {"ωB97M-V electronic energy": 183.7, "spin–orbit shift": 0.0, "PBE0-D3(BJ) zero-point energy": 7.1, "heating to 298 K": -6.6}, "PBE0-D3(BJ)_entropy_at_298_K_J_per_mol_K": -119, "ωB97M-V_Gibbs_energy_at_1_bar_kJ_per_mol": {"298 K": 220, "500 K": 246, "700 K": 273}, "D3(BJ)_dispersion's_part_of_PBE0's_value_kJ_per_mol": -2.8}, "saddle_in_PBE0-D3(BJ)": {"imaginary_wavenumber_cm⁻¹": 1060, "breaking": [{"bond": "H–H", "length_Å": 1.13, "order": 0.31}, {"bond": "Rh–C", "length_Å": 2.731, "order": 0.06}], "forming": [{"bond": "C–H", "length_Å": 1.465, "order": 0.39}, {"bond": "Rh–H", "length_Å": 1.63, "order": 0.44}], "moving_hydrogen's_intrinsic_charge_e": 0.11, "centre's_intrinsic_charge_e": 0.51, "atoms_Å": "Rh 0.000 0.000 0.000; C 2.263 -1.890 2.265; C 2.165 -1.434 0.844; C 1.113 -1.914 -0.084; C 0.355 -3.173 0.198; C 1.524 -1.499 -1.374; C 0.876 -1.870 -2.668; C 2.829 -0.939 -1.278; C 3.566 -0.356 -2.435; C 3.258 -0.981 0.040; C 4.471 -0.314 0.589; H 2.619 -2.924 2.321; H 2.957 -1.272 2.835; H 1.295 -1.845 2.766; H 1.011 -4.038 0.044; H -0.506 -3.303 -0.458; H 0.004 -3.222 1.229; H -0.148 -2.213 -2.526; H 0.849 -1.030 -3.364; H 1.427 -2.679 -3.162; H 3.129 0.598 -2.744; H 4.613 -0.173 -2.196; H 3.533 -1.018 -3.304; H 4.270 0.733 0.850; H 4.836 -0.808 1.490; H 5.285 -0.311 -0.136; C -2.760 0.239 -1.349; C -1.924 1.452 -1.766; C -0.828 1.775 -0.789; C -0.964 1.799 0.607; C -2.276 1.577 1.329; C -2.450 0.118 1.748; C -1.826 -0.847 0.778; C -1.940 -0.789 -0.606; H -3.190 -0.223 -2.240; H -3.607 0.548 -0.735; H -2.567 2.327 -1.930; H -1.451 1.242 -2.729; H -0.007 2.346 -1.214; H -0.231 2.383 1.155; H -3.106 1.902 0.698; H -2.311 2.213 2.216; H -1.968 -0.033 2.717; H -3.511 -0.123 1.896; H -1.552 -1.803 1.210; H -1.732 -1.701 -1.154; H 1.387 0.838 0.177; H 1.642 -0.066 0.803"}}, "rates": {"method": "Transition-state theory for this one path, with no tunnelling or recrossing, for a free precursor molecule in 100 Pa of the co-reactant. It's capped where the step or its reverse would outrun the collisions of hard spheres 5 Å across. Oxidative addition followed by reductive elimination, a common path on a centre with d electrons to spare, wasn't searched. It's the forward rate alone, in the high-pressure limit, so a small molecule at a reactor's pressure can be far slower, and a surface far faster. The rates aren't checked against measurements, and an error of 10 kJ/mol changes one 8-fold at 300 °C. The methods share their entropies, whose error can be tenfold too, and isn't in the spread.", "200 °C": {"log10_of_the_rate_per_s": {"ωB97M-V": -16.8, "PBE0-D3(BJ)": -14.3, "r²SCAN-D4": -13.3, "ωB97M(2)": -17.8}, "spread_across_methods_in_powers_of_ten": 4.5, "in_ωB97M-V": {"set_by": "the saddle", "ΔH_kJ_per_mol": 182, "log10_of_the_prefactor_of_exp(−ΔH/RT)_per_s": 3.3}}, "300 °C": {"log10_of_the_rate_per_s": {"ωB97M-V": -13.2, "PBE0-D3(BJ)": -11.2, "r²SCAN-D4": -10.4, "ωB97M(2)": -14.1}, "spread_across_methods_in_powers_of_ten": 3.7, "in_ωB97M-V": {"set_by": "the saddle", "ΔH_kJ_per_mol": 181, "log10_of_the_prefactor_of_exp(−ΔH/RT)_per_s": 3.2}}, "400 °C": {"log10_of_the_rate_per_s": {"ωB97M-V": -10.8, "PBE0-D3(BJ)": -9.1, "r²SCAN-D4": -8.3, "ωB97M(2)": -11.5}, "spread_across_methods_in_powers_of_ten": 3.2, "in_ωB97M-V": {"set_by": "the saddle", "ΔH_kJ_per_mol": 181, "log10_of_the_prefactor_of_exp(−ΔH/RT)_per_s": 3.2}}}, "species": [{"species": "Rh(C5Me5)(cod)", "name": "(1,5-cyclooctadiene)(pentamethylcyclopentadienyl)rhodium", "formula": "C18H27Rh", "spin": "singlet", "spins_tried": ["singlet", "triplet"], "starts_relaxed": {"by the learned potential": 54, "by DFT, until clearly higher": 3}, "in_PBE0-D3(BJ)": {"bonds_to_the_centre": [{"ligand": "C5Me5", "count": 1, "binds": "by 5 of its 5 possible donor atoms", "distances_Å": {"Rh–C": [2.198, 2.215, 2.241, 2.264, 2.269]}, "sum_of_those_bonds'_orders": 1.05, "ligand's_intrinsic_charge_e": -0.31}, {"ligand": "cod", "count": 1, "binds": "by 4 of its 4 possible donor atoms", "distances_Å": {"Rh–C": [2.095, 2.097, 2.105, 2.109]}, "sum_of_those_bonds'_orders": 1.99, "ligand's_intrinsic_charge_e": -0.41}], "angles_degrees": {"C5Me5–Rh–cod": [179]}, "centre's_charge_e": {"intrinsic": 0.72, "Bader": 0.48}, "dipole_moment_D": 1.31, "highest_filled_level_eV": -5.0, "orbital_gap_eV": 4.69, "zero_point_energy_kJ_per_mol": 1064.4, "entropy_at_298_K_J_per_mol_K": 607, "strongest_harmonic_infrared_bands_[cm⁻¹,km/mol]": [[3000, 159], [3034, 142], [3040, 94], [3059, 118], [3137, 137]], "atoms_Å": "Rh 0.000 0.000 0.000; C 2.017 -0.626 2.628; C 1.730 -0.864 1.187; C 0.995 -1.932 0.635; C 0.355 -3.053 1.377; C 1.009 -1.782 -0.799; C 0.412 -2.746 -1.765; C 1.820 -0.656 -1.131; C 2.224 -0.227 -2.499; C 2.212 -0.052 0.098; C 3.109 1.128 0.249; H 2.996 -1.029 2.908; H 2.028 0.440 2.863; H 1.270 -1.096 3.266; H 1.016 -3.924 1.423; H -0.570 -3.375 0.896; H 0.112 -2.767 2.400; H -0.536 -3.143 -1.402; H 0.227 -2.277 -2.732; H 1.079 -3.597 -1.934; H 1.458 -0.470 -3.235; H 2.390 0.850 -2.546; H 3.151 -0.717 -2.815; H 2.852 1.718 1.130; H 4.152 0.815 0.359; H 3.052 1.786 -0.618; C -2.221 1.490 -1.491; C -1.153 2.529 -1.156; C -0.264 2.080 -0.023; C -0.732 1.564 1.210; C -2.207 1.454 1.552; C -2.756 0.070 1.212; C -2.018 -0.561 0.057; C -1.745 0.084 -1.174; H -2.480 1.554 -2.550; H -3.147 1.693 -0.948; H -1.605 3.507 -0.941; H -0.515 2.675 -2.032; H 0.709 2.566 -0.007; H -0.070 1.680 2.064; H -2.764 2.233 1.028; H -2.349 1.655 2.616; H -2.626 -0.585 2.077; H -3.837 0.107 1.018; H -2.086 -1.647 0.030; H -1.614 -0.563 -2.037"}}, {"species": "H2", "name": "hydrogen", "formula": "H2", "smiles": "[H][H]", "spin": "singlet"}, {"species": "RhH(cod)", "name": "(1,5-cyclooctadiene)hydridorhodium", "formula": "C8H13Rh", "spin": "singlet", "spins_tried": ["singlet", "triplet"], "starts_relaxed": {"by the learned potential": 46, "by DFT, until clearly higher": 3}, "in_PBE0-D3(BJ)": {"bonds_to_the_centre": [{"ligand": "H", "count": 1, "distances_Å": {"Rh–H": 1.595}, "bond_order": 0.71, "relaxed_force_constant_N_per_m": 213, "ligand's_intrinsic_charge_e": -0.27}, {"ligand": "cod", "count": 1, "binds": "by 4 of its 4 possible donor atoms", "distances_Å": {"Rh–C": [2.041, 2.046, 2.176, 2.211]}, "sum_of_those_bonds'_orders": 2.0, "ligand's_intrinsic_charge_e": -0.14}], "angles_degrees": {"H–Rh–cod": [134]}, "centre's_charge_e": {"intrinsic": 0.41, "Bader": 0.33}, "dipole_moment_D": 2.06, "highest_filled_level_eV": -5.74, "orbital_gap_eV": 4.31, "zero_point_energy_kJ_per_mol": 498.9, "entropy_at_298_K_J_per_mol_K": 381, "strongest_harmonic_infrared_bands_[cm⁻¹,km/mol]": [[1959, 346], [3011, 42], [3020, 39], [3070, 53], [3101, 34]], "atoms_Å": "Rh 0.000 0.000 0.000; H -0.154 -1.515 -0.474; C 1.824 0.113 2.304; C 1.391 1.584 2.217; C 0.240 1.797 1.267; C 0.396 2.139 -0.062; C 1.714 2.304 -0.773; C 2.707 1.165 -0.500; C 2.021 -0.168 -0.271; C 1.648 -0.645 1.017; H 2.864 0.045 2.652; H 1.221 -0.392 3.063; H 2.232 2.210 1.912; H 1.106 1.931 3.213; H -0.737 1.959 1.717; H -0.465 2.572 -0.571; H 1.506 2.340 -1.844; H 2.171 3.269 -0.520; H 3.337 1.403 0.361; H 3.385 1.079 -1.351; H 2.224 -0.923 -1.024; H 1.611 -1.724 1.145"}}, {"species": "C5Me5H", "name": "pentamethylcyclopentadiene", "formula": "C10H16", "smiles": "CC1=C(C)C(C)C(C)=C1C", "spin": "singlet"}], "notes_on_the_results": {"doubts": ["The reaction energy by ωB97M(2) lies 39 kJ/mol outside the range of ωB97M-V, PBE0-D3(BJ) and r²SCAN-D4. Either side may be wrong, as where one determinant describes a species badly."]}, "run_times": ["search over shapes, conformers and spins, with the learned potential OrbMol-v2, 4 runs (2 to 46 atoms): 10 to 1,005 s each on 4 vCPUs (AMD EPYC).", "PBE0-D3(BJ) relaxations and vibrations, in the DFT code (46 atoms): 597 s on 32 vCPUs (AMD EPYC).", "single points in four functionals, with PBE0's charges and bond orders, in the DFT code, 2 runs (46 to 48 atoms): 409 to 469 s each on 32 vCPUs (AMD EPYC).", "PBE0-D3(BJ) relaxations and vibrations, in the DFT code (2 atoms): 3 s on 4 vCPUs (AMD EPYC).", "single points in four functionals, with PBE0's charges and bond orders, in the DFT code (2 atoms): 10 s on 4 vCPUs (AMD EPYC).", "PBE0-D3(BJ) relaxations and vibrations, in the DFT code, 2 runs (22 to 26 atoms): 76 to 546 s each on 8 vCPUs (AMD EPYC).", "single points in four functionals, with PBE0's charges and bond orders, in the DFT code, 2 runs (22 to 26 atoms): 93 to 552 s each on 8 vCPUs (AMD EPYC).", "PBE0 single points without and with spin–orbit coupling, in the DFT code, 2 runs (46 to 48 atoms): 79 to 80 s each on 16 vCPUs (AMD EPYC).", "PBE0 single points without and with spin–orbit coupling, in the DFT code (2 atoms): 3 s on 4 vCPUs (AMD EPYC).", "PBE0 single points without and with spin–orbit coupling, in the DFT code, 2 runs (22 to 26 atoms): 14 to 22 s each on 8 vCPUs (AMD EPYC).", "search for the saddle point, with the learned potential OrbMol-v2 (48 atoms): 2,458 s on 4 vCPUs (AMD EPYC).", "PBE0-D3(BJ) saddle search and vibrations, in the DFT code (48 atoms): 1,435 s on 32 vCPUs (Intel Xeon)."]}